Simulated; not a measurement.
{"formula": "CeVO4Cl", "space_group": "C2/m", "property": "effective masses", "method": {"name": "r²SCAN without spin–orbit coupling or phonons, as the bare bands' conductivity masses, averaged over each edge's carriers at 300 K", "program": "The DFT code and BoltzTraP2 26.3.1"}, "notes": ["A carrier's mass is the harmonic mean over directions.", "The distance to the next band is the least at one k-point, among the states within 0.1 eV of the edge.", "A density-of-states mass gives the effective density of states at 300 K, and can lie under the conductivity mass where a band isn't parabolic.", "Values are capped at 50 mₑ. A heavier mass is only rough, and the interpolation's noise can make it far too light.", "Coordinates of k are in the reciprocal axes of the conventional cell.", "The remaining notes are on the crystal's structure and ground state.", "The gap in r²SCAN is typically 20 to 30% too narrow, by our tests."], "caution": "Some of these results are doubtful; see the notes after them.", "values": {"electron_mass_mₑ": 21, "electron_masses_by_direction_mₑ": {"along b": 10, "at 10° from c": 30, "at 10° from the normal to the bc plane": "over 50"}, "electron_density_of_states_mass_mₑ": 16, "effective_density_of_conduction_states_at_300_K_per_cm3": 1.6e+21, "conduction_bottom_at": "zone-boundary point k = (0, 0, 0.5)", "distance_to_the_next_conduction_band_eV": 0.0, "hole_mass_mₑ": 2.0, "hole_masses_by_direction_mₑ": {"along c": 0.67, "normal to the bc plane": "over 50", "along b": "over 50"}, "hole_density_of_states_mass_mₑ": 8.6, "effective_density_of_valence_states_at_300_K_per_cm3": 6.3e+20, "valence_top_at": "Γ", "distance_to_the_next_valence_band_eV": 0.09}, "structure": {"cell": {"a": 10.136, "b": 7.108, "c": 6.718, "beta": 106.1}, "sites": [["Ce", "4i", 0.2341, 0, 0.1277], ["V", "4i", 0.3628, 0, 0.7291], ["O", "4i", 0.2851, 0, 0.4725], ["O", "4i", 0.4654, 0, 0.2243], ["O", "8j", 0.1917, 0.3145, 0.1453], ["Cl", "4i", 0.0165, 0, 0.7661]], "relaxed_in": "r²SCAN", "starting_structure": "a calculated one from the Alexandria database"}, "ground_state": {"method": "r²SCAN", "program": "dft", "energy_above_hull_meV_per_atom": 0, "magnetic_order": "none"}, "notes_on_the_results": {"notes": ["Electrons, whose edge lies at the zone-boundary point k = (0, 0, 0.5): 10.0 mₑ along b, 30.5 at 10° from c and 88 at 10° from the normal to the bc plane, with a harmonic mean of 20.8. Their density-of-states mass, with all bands and valleys, is 15.9 mₑ. At the edge's own wavevector, the next band lies 0.12 eV higher. Among the states within 0.1 eV of the edge, that vertical distance falls to zero.", "Holes, whose edge lies at Γ: 0.67 mₑ along c, 90 normal to the bc plane and 160 along b, with a harmonic mean of 1.99. Their density-of-states mass, with all bands and valleys, is 8.61 mₑ. At the edge's own wavevector, the next band lies 0.19 eV lower. Among the states within 0.1 eV of the edge, that vertical distance falls to about 0.09 eV.", "The gap of these bands, 1.37 eV, is well under HSE06's with spin–orbit coupling, 2.33, so their edges may be other states than the real ones, or have other shapes.", "The conduction band may be cerium's 4f, which r²SCAN misplaces."], "on_the_method": {"known_error": "We have no test on bands as narrow as its electrons', whose masses depend strongly on the functional, and whose real carriers often hop as small polarons."}}, "run_times": {"this_property": ["r²SCAN single point with band energies, 5 runs (14 atoms, 48 k-points): from 6 s (bands at 72 k-points) to 15 s (bands at 320 k-points) on 16 vCPUs, summing to 55 s.", "BoltzTraP2, band interpolation and Boltzmann transport (14 atoms, 18 bands, 590 irreducible k-points): 14 s on 4 vCPUs (AMD EPYC).", "Together these used 16 vCPU-minutes."]}}